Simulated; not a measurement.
{"series": "Fluorite oxides with 2 Nd on cation sites and 1 anion vacancy, in a cell of 32 formula units, as a (111) film at +2% strain", "what_changes": "the host", "about": "These values are gathered from the members' own records, and the series may have further members that aren't given here. A pair of members is compared in the methods that have both. The methods disagree on it if two put it in opposite orders, each by more than any stated margin, and it's otherwise too close to tell if one is within that margin. Signs are counted likewise. A percentage is null where the mean size is within the margin. Agreement between methods doesn't show that they're right.", "quantities": [{"quantity": "the monoclinic (P2₁/c) phase's energy over that of the polar phase in the film's named orientation, in meV per formula unit"}, {"quantity": "the tetragonal (P4₂/nmc) phase's energy over that of the polar phase in the film's named orientation, in meV per formula unit"}, {"quantity": "the best-oriented polar phase's energy over that of the polar phase in the film's named orientation, in meV per formula unit"}, {"quantity": "the polar phase's gap, in eV", "methods_and_checks": ["DFT, from structures that the learned potential PET-MAD proposed. Each semilocal functional has its own relaxations, and any other method is a single point on those of r²SCAN+rVV10. A film is a bulk cell, strained from its own composition's stress-free polar phase. The gap counts a defect's level. The nearest checks against measurements follow. The HSE06 gap, against a film of Hf0.5Zr0.5O2: 6% too high on 1 value (mark 10%). This met our marks."], "members": [{"member": "HfO2", "r²SCAN+rVV10": 3.94, "r²SCAN": 3.99, "PBEsol": 3.49, "LDA": 3.46, "HSE06": 5.02}, {"member": "ZrO2", "r²SCAN+rVV10": 3.81, "r²SCAN": 3.85, "PBEsol": 3.39, "LDA": 3.37, "HSE06": 4.88}], "agreement": {"margin": 0.03, "all methods": {"on_each_member's_sign": {"agree": 2, "disagree": 0}, "on_each_pair's_order": {"agree": 1, "disagree": 0}}, "r²SCAN against r²SCAN+rVV10": {"on_each_member's_sign": {"agree": 2, "disagree": 0}, "on_each_pair's_order": {"agree": 1, "disagree": 0}, "mean_difference": 0.045, "mean_absolute_difference_as_percent_of_the_mean_size": 1.2, "mean_absolute_difference_in_changes_between_members_as_percent_of_their_mean_size": 7.7}, "PBEsol against r²SCAN+rVV10": {"on_each_member's_sign": {"agree": 2, "disagree": 0}, "on_each_pair's_order": {"agree": 1, "disagree": 0}, "mean_difference": -0.435, "mean_absolute_difference_as_percent_of_the_mean_size": 11.2, "mean_absolute_difference_in_changes_between_members_as_percent_of_their_mean_size": 23.1}, "LDA against r²SCAN+rVV10": {"on_each_member's_sign": {"agree": 2, "disagree": 0}, "on_each_pair's_order": {"agree": 1, "disagree": 0}, "mean_difference": -0.46, "mean_absolute_difference_as_percent_of_the_mean_size": 11.9, "mean_absolute_difference_in_changes_between_members_as_percent_of_their_mean_size": 30.8}, "HSE06 against r²SCAN+rVV10": {"on_each_member's_sign": {"agree": 2, "disagree": 0}, "on_each_pair's_order": {"agree": 1, "disagree": 0}, "mean_difference": 1.07, "mean_absolute_difference_as_percent_of_the_mean_size": 27.7, "mean_absolute_difference_in_changes_between_members_as_percent_of_their_mean_size": 7.7}}}, {"quantity": "the barrier to uniform reversal by the tetragonal structure, in meV per formula unit"}, {"quantity": "the barrier to uniform reversal across the cation planes, in meV per formula unit"}, {"quantity": "the barrier on the lowest free path found, in meV per formula unit"}, {"quantity": "the polarisation that reverses by the tetragonal structure, in μC/cm²", "methods_and_checks": ["DFT, from structures that the learned potential PET-MAD proposed. Each semilocal functional has its own relaxations, and any other method is a single point on those of r²SCAN+rVV10. A film is a bulk cell, strained from its own composition's stress-free polar phase. The nearest checks against measurements follow, for r²SCAN+rVV10. The polarisation by the tetragonal route, against spontaneous ones inferred from Y-doped HfO2 films: 12% off on 3 values (mark 20%). This met our marks. That polarisation, against √3 times the remanent one of (111) HfO2 films with Ce, Y or Zr: 2.1 times as large on 5 values (mark 20%); the changes are 46% off; 2 of 2 go the right way. This missed our marks. A remanent value counts only the part of a film that is polar and switches."], "members": [{"member": "HfO2", "r²SCAN+rVV10": 43.4, "r²SCAN": 40.6, "PBEsol": 43.6, "LDA": 46.5}, {"member": "ZrO2", "r²SCAN+rVV10": 40.9, "r²SCAN": 37.9, "PBEsol": 41.8, "LDA": 43.6}], "agreement": {"margin": 0.3, "all methods": {"on_each_member's_sign": {"agree": 2, "disagree": 0}, "on_each_pair's_order": {"agree": 1, "disagree": 0}}, "r²SCAN against r²SCAN+rVV10": {"on_each_member's_sign": {"agree": 2, "disagree": 0}, "on_each_pair's_order": {"agree": 1, "disagree": 0}, "mean_difference": -2.9, "mean_absolute_difference_as_percent_of_the_mean_size": 6.9, "mean_absolute_difference_in_changes_between_members_as_percent_of_their_mean_size": 8.0}, "PBEsol against r²SCAN+rVV10": {"on_each_member's_sign": {"agree": 2, "disagree": 0}, "on_each_pair's_order": {"agree": 1, "disagree": 0}, "mean_difference": 0.55, "mean_absolute_difference_as_percent_of_the_mean_size": 1.3, "mean_absolute_difference_in_changes_between_members_as_percent_of_their_mean_size": 28.0}, "LDA against r²SCAN+rVV10": {"on_each_member's_sign": {"agree": 2, "disagree": 0}, "on_each_pair's_order": {"agree": 1, "disagree": 0}, "mean_difference": 2.9, "mean_absolute_difference_as_percent_of_the_mean_size": 6.9, "mean_absolute_difference_in_changes_between_members_as_percent_of_their_mean_size": 16.0}}}, {"quantity": "the polarisation that reverses across the cation planes, in μC/cm²", "methods_and_checks": ["DFT, from structures that the learned potential PET-MAD proposed. Each semilocal functional has its own relaxations, and any other method is a single point on those of r²SCAN+rVV10. A film is a bulk cell, strained from its own composition's stress-free polar phase. The nearest checks against measurements follow, for r²SCAN+rVV10. The polarisation by the tetragonal route, against spontaneous ones inferred from Y-doped HfO2 films: 12% off on 3 values (mark 20%). This met our marks. That polarisation, against √3 times the remanent one of (111) HfO2 films with Ce, Y or Zr: 2.1 times as large on 5 values (mark 20%); the changes are 46% off; 2 of 2 go the right way. This missed our marks. A remanent value counts only the part of a film that is polar and switches."], "members": [{"member": "HfO2", "r²SCAN+rVV10": 70.0, "r²SCAN": 72.0, "PBEsol": 70.2, "LDA": 69.3}, {"member": "ZrO2", "r²SCAN+rVV10": 70.1, "r²SCAN": 72.3, "PBEsol": 70.4, "LDA": 70.1}], "agreement": {"margin": 0.3, "all methods": {"on_each_member's_sign": {"agree": 2, "disagree": 0}, "on_each_pair's_order": {"agree": 0, "disagree": 0, "too_close_to_tell": 1}}, "r²SCAN against r²SCAN+rVV10": {"on_each_member's_sign": {"agree": 2, "disagree": 0}, "on_each_pair's_order": {"agree": 0, "disagree": 0, "too_close_to_tell": 1}, "mean_difference": 2.1, "mean_absolute_difference_as_percent_of_the_mean_size": 3.0, "mean_absolute_difference_in_changes_between_members_as_percent_of_their_mean_size": null}, "PBEsol against r²SCAN+rVV10": {"on_each_member's_sign": {"agree": 2, "disagree": 0}, "on_each_pair's_order": {"agree": 0, "disagree": 0, "too_close_to_tell": 1}, "mean_difference": 0.25, "mean_absolute_difference_as_percent_of_the_mean_size": 0.4, "mean_absolute_difference_in_changes_between_members_as_percent_of_their_mean_size": null}, "LDA against r²SCAN+rVV10": {"on_each_member's_sign": {"agree": 2, "disagree": 0}, "on_each_pair's_order": {"agree": 0, "disagree": 0, "too_close_to_tell": 1}, "mean_difference": -0.35, "mean_absolute_difference_as_percent_of_the_mean_size": 0.5, "mean_absolute_difference_in_changes_between_members_as_percent_of_their_mean_size": null}}}]}